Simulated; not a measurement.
{"formula": "Pd2PtBi4", "space_group": "C2/m", "property": "relaxed structure and formation energy", "method": {"name": "r²SCAN+rVV10", "program": "dft"}, "notes": ["A learned potential took the relaxation's first steps, and DFT finished it. No distortion of lower symmetry was looked for, except any that an order of spins or orbitals brings, so the crystal may be unstable against one.", "The values with spin–orbit coupling rest on a further run, with no atom moved. All the others leave it out. In our tests on four compounds of Pb, formation energies lay 0.12 eV per atom below measured enthalpies on average without the coupling, and 0.03 below with it.", "The hull is built from a list of measured and predicted phases of these elements, in the same method. Most of those were relaxed by a learned potential and then loosely by DFT, which in a few left the potential's cell as it was.", "In our tests the cohesive energies of 22 transition metals missed by 0.4 eV per atom on average, and a compound carries its elements' errors in proportion.", "Without spin–orbit coupling, which lowers free atoms of Tl, Pb, Bi and Po, the cohesive energy is too high.", "The states at the Fermi level are averaged over about 0.1 eV.", "A label such as Bi1 counts that element's sites, in the structure's order.", "The formation energy is relative to fcc Pd (ferromagnetic in r²SCAN+rVV10, unlike the real metal; the moments lower that metal by about 10 meV per Pd atom), fcc Pt and rhombohedral Bi.", "Our list of phases has no other structure of this formula, so none was compared."], "structure": {"cell": {"a": 13.192, "b": 4.212, "c": 7.115, "beta": 120.98}, "sites": [["Pd", "4i", 0.2568, 0, 0.2771], ["Pt", "2a", 0, 0, 0], ["Bi", "4i", 0.1143, 0, 0.4619], ["Bi", "4i", 0.3707, 0, 0.0353]], "relaxed_in": "r²SCAN+rVV10", "before_relaxation": {"source": "a calculated one from the Alexandria database", "space_group": "C2/m", "cell": {"a": 13.362, "b": 4.283, "c": 7.202, "beta": 121.19}, "sites": [["Pd", "4i", 0.2556, 0, 0.2753], ["Pt", "2a", 0, 0, 0], ["Bi", "4i", 0.1149, 0, 0.4633], ["Bi", "4i", 0.3718, 0, 0.0377]]}}, "values": {"formation_energy_eV_per_atom": -0.246, "energy_above_hull_meV_per_atom": 46, "cohesive_energy_eV_per_atom": 3.85, "band_gap_eV": 0.0, "states_at_fermi_level_per_eV_per_atom": 0.42, "unenhanced_sommerfeld_coefficient_mJ_per_K2_per_mol_of_atoms": 0.98, "density_g_per_cm3": 12.19, "volume_Å3_per_atom": 24.21, "magnetic_order": "none", "formation_energy_with_spin_orbit_eV_per_atom": -0.177, "band_gap_with_spin_orbit_eV": 0.0, "states_at_fermi_level_with_spin_orbit_per_eV_per_atom": 0.45, "dimensions_of_bonding": 3, "is_polar": false, "nearest_neighbours_Å": {"Pd–Bi": 2.74, "Pt–Bi": 2.8}, "neighbours": {"Pd": "6 Bi at 2.74 to 2.89 Å and 1 Pt at 2.91 Å", "Pt": "6 Bi (4 at 2.80 and 2 at 2.82 Å) and 2 Pd at 2.91 Å", "Bi1": "3 Pd (2 at 2.74 and 1 at 2.79 Å), 1 Pt at 2.82 Å and 1 Bi at 3.33 Å", "Bi2": "2 Pt at 2.80 Å and 3 Pd (1 at 2.81 and 2 at 2.89 Å)"}, "shortest_distances_of_other_pairs_Å": {"Pd–Pd": 3.89}, "lowest_mixture_of_other_formulas": [{"formula": "PdBi", "space_group": "P6_3/mmc", "share_of_atoms": 0.571, "formation_energy_eV_per_atom": -0.306, "structure_is_from": "the Materials Project"}, {"formula": "PtBi2", "space_group": "Pbca", "share_of_atoms": 0.429, "formation_energy_eV_per_atom": -0.274, "structure_is_from": "the Materials Project"}], "energy_above_that_mixture_meV_per_atom": 46}, "notes_on_the_results": {"notes": ["No lower state came from starting with parallel spins."], "on_the_method": {"known_error": "On compounds with a large volume per atom in our tests, it missed measured formation enthalpies by 0.06 eV per atom and volumes by 1.7% on average. Its competing phases and elements may have used any of our builds. Put on one zero, their energies agreed within 0.13 meV per atom in nine of ten, but about one magnetic run in fifty ended in another state."}}, "run_times": {"relaxation_and_ground_state": ["The learned potential PET-MAD, first guess at the structure, which DFT may not use (7 atoms): 8 s on 4 vCPUs (AMD EPYC).", "r²SCAN+rVV10 single point, 2 runs (7 atoms): 7 s (200 k-points, light settings) and 13 s (48 k-points, spin-polarised) on 4 vCPUs.", "r²SCAN+rVV10 single point, 3 runs (7 atoms): from 11 s to 17 s (both of those: 200 k-points, spin-polarised, light settings) on 16 vCPUs (Intel Xeon), summing to 42 s.", "r²SCAN+rVV10 relaxation, 2 runs (7 atoms): 15 s (240 k-points, 5 steps) and 22 s (540 k-points, 4 steps) on 16 vCPUs (Intel Xeon).", "r²SCAN+rVV10 single point with band energies (7 atoms, 288 k-points, bands at 386 k-points): 27 s on 16 vCPUs (Intel Xeon).", "r²SCAN+rVV10 single point with density of states (7 atoms, 135 k-points, 1,080-point k-mesh for the density of states): 21 s on 16 vCPUs (Intel Xeon).", "r²SCAN+rVV10+SOC single point with density of states (7 atoms, 135 k-points, 1,080-point k-mesh for the density of states): 42 s on 16 vCPUs (Intel Xeon).", "Together these used 47 vCPU-minutes."]}}